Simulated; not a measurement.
{"formula": "Cs4AuF", "space_group": "Cmcm", "property": "band gap", "method": {"name": "HSE06, without phonons or spin–orbit coupling", "program": "dft", "known_error": "In our tests HSE06 closed several narrow gaps, of up to 0.3 eV, and an optical one of 0.75 eV. A zero can also be false where the real crystal has a lower symmetry."}, "notes": ["The calculation keeps the crystal's symmetry, so it could miss a gap that needs orbitals or charges to order, or atoms to pair.", "The remaining notes are on the crystal's structure and ground state.", "r²SCAN can give a metal moments that are too large, or that the real one lacks, and can choose the wrong order."], "caution": "Some of these results are doubtful; see the notes after them.", "structure": {"cell": {"a": 12.02, "b": 12.818, "c": 10.67}, "sites": [["Cs", "8f", 0, 0.1913, 0.0362], ["Cs", "8g", 0.1929, 0.4459, 0.25], ["Au", "4c", 0, 0.9716, 0.25], ["F", "4c", 0, 0.3236, 0.25]], "relaxed_in": "r²SCAN", "starting_structure": "a calculated one from the Alexandria database"}, "values": {"band_gap_eV": 0.0}, "ground_state": {"method": "r²SCAN", "program": "dft", "energy_above_hull_meV_per_atom": 56, "band_gap_eV": 0.0, "band_gap_with_spin_orbit_eV": 0.0, "magnetic_order": "ferromagnetic", "kind_of_order_is_decided_in_this_method": false}, "notes_on_the_results": {"notes": ["HSE06 loses the moments that r²SCAN has, so its result is for a state without any."]}, "run_times": {"this_property": ["HSE06 single point with band energies (12 atoms, 16 k-points, bands at 6 k-points, spin-polarised): 70 s on 32 vCPUs (Intel Xeon)."]}}